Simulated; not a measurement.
{"formula": "CrMoSe2S2", "space_group": "P-6m2", "property": "band gap and magnetic moments under pressure", "method": {"name": "r²SCAN+rVV10, from cells of slightly less and more volume with the shape and atoms relaxed, at 0 K", "program": "dft", "known_error": "In our tests of r²SCAN on nine mostly stiff crystals without moments, the gap's dE/d ln V was on average 1.0 eV from the measured one and its dE/dP 7 meV per GPa, though a soft crystal's error per GPa can be many times that, and those tests say nothing of a magnet's slopes."}, "notes": ["Its molecules, chains or layers are only weakly bound to one another, so the modulus, and any slope per GPa, is rough.", "The remaining notes are on the crystal's structure and ground state.", "r²SCAN+rVV10 can choose the wrong magnetic order, or give one to a crystal that really has none."], "caution": "Some of these results are doubtful; see the notes after them.", "values": {"gap_slope_with_pressure_meV_per_GPa": -53.2, "gap_slope_with_log_volume_eV": 1.91, "least_direct_gap_slope_with_log_volume_eV": -0.68, "log_moment_slope_with_log_volume": 0.61, "hydrostatic_bulk_modulus_GPa": 35.8}, "structure": {"cell": {"a": 3.221, "c": 12.692}, "sites": [["Cr", "1a", 0, 0, 0], ["Mo", "1d", "1/3", "2/3", 0.5], ["Se", "2h", "1/3", "2/3", 0.1254], ["S", "2g", 0, 0, 0.3786]], "relaxed_in": "r²SCAN+rVV10", "starting_structure": "a calculated one, made by putting other elements into a structure from the Materials Project or the Crystallography Open Database and relaxing it with the learned potential PET-OMat"}, "ground_state": {"method": "r²SCAN+rVV10", "program": "dft", "energy_above_hull_meV_per_atom": 89, "band_gap_eV": 0.29, "magnetic_order": "antiferromagnetic"}, "notes_on_the_results": {"notes": ["With 1% less and more volume (steps of 0.01 in ln V), and the shape and atoms relaxed, in the same magnetic order, the pressure changes by +0.38 and −0.34 GPa, which is a bulk modulus of 35.8 GPa. Each 1% of volume changes a by 0.12% and c by 0.75%.", "The r²SCAN+rVV10 gap changes by −20 meV when squeezed and by +18 meV when stretched, so dE/d ln V is 1.91 eV and dE/dP is −53.2 meV per GPa.", "The least direct gap changes by +7 meV when squeezed and by −7 meV when stretched, so its dE/d ln V is −0.68 eV and its dE/dP is 19.0 meV per GPa.", "The integral of the spin density's size, which is 0.45 μB per atom, changes by −0.63% when squeezed and by +0.60% when stretched, so d ln m/d ln V is 0.61.", "A slope of under 1 eV in the volume is within the method's error, so even its sign is unsure.", "The remaining notes are on the crystal's structure and ground state.", "The crystal's relaxation moved far from the starting structure.", "The crystal's relaxation began in space group Amm2 with 6 atoms in the primitive cell, and ended within 0.03 Å of the higher symmetry of space group P-6m2.", "Calculated moments can open a gap as narrow as this crystal's in one that is really a metal, as r²SCAN's do in TaSe₂, though a real gap may also be wider."]}, "run_times": {"this_property": ["r²SCAN+rVV10 relaxation in a fixed cell, 6 runs (24 atoms, 80 k-points, spin-polarised): from 46 s (1 step) to 2.7 min (4 steps) on 16 vCPUs (AMD EPYC), summing to 9.7 min.", "r²SCAN+rVV10 single point with band energies, 3 runs (24 atoms, 80 k-points, bands at 89 k-points, spin-polarised): 95 s to 2.2 min each on 16 vCPUs (AMD EPYC), summing to 5.5 min.", "Together these used 4.0 vCPU-hours."]}}